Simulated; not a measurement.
{"formula": "Y5RuAg4", "space_group": "P4/mmm", "property": "plasma frequency and Fermi velocity", "method": {"name": "r²SCAN", "program": "The DFT code and BoltzTraP2 26.3.1", "known_error": "In our tests on 28 metals, its plasma frequencies missed the measured ones by 13% in the median and were mostly too high, most of all in the magnets Fe and FeSn, at 1.7 and 2.6 times the measured."}, "notes": ["BoltzTraP2 interpolated the bands from 588 irreducible k-points. The sums over the Fermi surface are at 300 K, without spin–orbit coupling. The plasma frequency is Drude's, unscreened. All electrons are taken to have one mean free path λ, which isn't calculated. Correlations that make electrons heavier are left out."], "values": {"plasma_frequency_eV": 4.19, "rms_fermi_velocity_1e5_m_per_s": 4.84, "resistivity_times_mean_free_path_1e-16_ohm_m2": 14.7, "lowest_plasma_frequency_eV": 4.06, "highest_plasma_frequency_eV": 4.25, "resistivity_times_mean_free_path_along_best_axis_1e-16_ohm_m2": 13.7, "resistivity_times_mean_free_path_along_worst_axis_1e-16_ohm_m2": 17.1}, "structure": {"cell": {"a": 3.541, "c": 18.273}, "sites": [["Y", "1a", 0, 0, 0], ["Y", "2g", 0, 0, 0.2037], ["Y", "2g", 0, 0, 0.411], ["Ru", "1d", 0.5, 0.5, 0.5], ["Ag", "2h", 0.5, 0.5, 0.1008], ["Ag", "2h", 0.5, 0.5, 0.3059]], "relaxed_in": "r²SCAN", "starting_structure": "a calculated one from the Alexandria database"}, "ground_state": {"method": "r²SCAN", "program": "dft", "energy_above_hull_meV_per_atom": 14, "magnetic_order": "none"}, "notes_on_the_results": {"notes": ["The plasma frequency is 4.25 eV in the ab plane and 4.06 along c, with a root mean square of 4.19. On their own k-mesh, these sums have 0.66 states per eV and atom at the Fermi level.", "The resistivity times λ is 13.7 × 10⁻¹⁶ Ω m² in the ab plane and 17.1 along c, with a harmonic mean of 14.7."]}, "run_times": {"this_property": ["r²SCAN single point with band energies (10 atoms, 256 k-points, bands at 45 k-points): 21 s on 4 vCPUs (AMD EPYC).", "r²SCAN single point with band energies, 6 runs (10 atoms, 256 k-points): from 9 s (bands at 108 k-points) to 21 s (bands at 320 k-points) on 16 vCPUs (AMD EPYC), summing to 1.7 min.", "BoltzTraP2, band interpolation and Boltzmann transport, 4 runs (10 atoms, 8 bands): from 7 s (45 irreducible k-points) to 10 s (588 irreducible k-points) on 4 vCPUs (AMD EPYC), summing to 34 s.", "Together these used 31 vCPU-minutes."]}}